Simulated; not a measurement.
{"formula": "Sr2CoWO6", "space_group": "P-1", "property": "altermagnetism and spin splitting", "method": {"name": "r²SCAN+U (U = 2.3 eV on Co and 3 eV on W)", "program": "dft", "known_error": "Its classing of a given order agreed with a second analysis for all 137 antiferromagnets in our tests, so it is as sure as the calculated order and structure."}, "notes": ["The values leave out spin–orbit coupling.", "The remaining notes are on the crystal's structure and ground state.", "The crystal's structure is within 0.1 Å of space group C2/m.", "In our tests on oxides, the gap in r²SCAN with a U missed measured ones by 0.5 eV on average, and was about as often too wide as too narrow.", "r²SCAN+U can choose the wrong magnetic order, or give one to a crystal that really has none.", "With a U, an order of the d orbitals can distort a crystal far more than it really does."], "caution": "The crystal's structure or ground state is in some doubt; see the notes after the results.", "values": {"is_altermagnet": false, "largest_spin_moment_within_a_sphere_μB": 2.62}, "measured": ["Measured on Sr2CoWO6 (P21/c): ordered moment 2.35 μB (powder, for Co, 4 K, neutron diffraction)."], "structure": {"cell": {"a": 5.596, "b": 5.601, "c": 5.608, "alpha": 119.5, "beta": 90.39, "gamma": 119.94}, "sites": [["Sr", "2i", 0.2516, 0.4984, 0.7462], ["Co", "1a", 0, 0, 0], ["W", "1f", 0.5, 0, 0.5], ["O", "2i", 0.2246, 0.9923, 0.7034], ["O", "2i", 0.2664, 0.9486, 0.2037], ["O", "2i", 0.2894, 0.5213, 0.288]], "relaxed_in": "r²SCAN+U (U = 2.3 eV on Co and 3 eV on W)", "starting_structure": "a calculated one from the Materials Project"}, "ground_state": {"method": "r²SCAN+U", "program": "dft", "energy_above_hull_meV_per_atom": 0, "magnetic_order": "antiferromagnetic"}, "notes_on_the_results": {"notes": ["In the calculated order, spins are opposed in 2/5 of the Co–Co pairs at 5.60 Å and in all at 5.65 Å. The real crystal's pattern can be another.", "It isn't an altermagnet, since a translation takes one spin's atoms to the other's, which makes the two spins' bands the same at every k-point. None of the orders that were searched is one.", "The remaining notes are on the crystal's structure and ground state.", "The crystal's relaxation began in space group I4/m with 10 atoms in the primitive cell, and didn't keep that symmetry."]}}